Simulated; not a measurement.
{"formula": "Ca2MgIn2", "space_group": "P4/mbm", "property": "plasma frequency and Fermi velocity", "method": {"name": "r²SCAN", "program": "The DFT code and BoltzTraP2 26.3.1", "known_error": "In our tests on 28 metals, its plasma frequencies missed the measured ones by 13% in the median and were mostly too high, most of all in the magnets Fe and FeSn, at 1.7 and 2.6 times the measured."}, "notes": ["BoltzTraP2 interpolated the bands from 1210 irreducible k-points. The sums over the Fermi surface are at 300 K, without spin–orbit coupling. The plasma frequency is Drude's, unscreened. All electrons are taken to have one mean free path λ, which isn't calculated. Correlations that make electrons heavier are left out."], "values": {"plasma_frequency_eV": 4.6, "rms_fermi_velocity_1e5_m_per_s": 6.76, "resistivity_times_mean_free_path_1e-16_ohm_m2": 16.8, "lowest_plasma_frequency_eV": 3.93, "highest_plasma_frequency_eV": 4.91, "resistivity_times_mean_free_path_along_best_axis_1e-16_ohm_m2": 16.2, "resistivity_times_mean_free_path_along_worst_axis_1e-16_ohm_m2": 18.1}, "structure": {"cell": {"a": 7.749, "c": 4.878}, "sites": [["Ca", "4g", 0.1678, 0.6678, 0], ["Mg", "2b", 0, 0, 0.5], ["In", "4h", 0.3659, 0.8659, 0.5]], "relaxed_in": "r²SCAN", "starting_structure": "a calculated one from the Alexandria database"}, "ground_state": {"method": "r²SCAN", "program": "dft", "energy_above_hull_meV_per_atom": 66, "magnetic_order": "none"}, "notes_on_the_results": {"notes": ["The plasma frequency is 4.91 eV in the ab plane and 3.93 along c, with a root mean square of 4.60. On their own k-mesh, these sums have 0.52 states per eV and atom at the Fermi level.", "The resistivity times λ is 16.2 × 10⁻¹⁶ Ω m² in the ab plane and 18.1 along c, with a harmonic mean of 16.8."]}, "run_times": {"this_property": ["r²SCAN single point with band energies (10 atoms, 144 k-points, bands at 36 k-points): 24 s on 4 vCPUs (Intel Xeon).", "r²SCAN single point with band energies, 8 runs (10 atoms, 144 k-points): from 12 s (bands at 80 k-points) to 39 s (bands at 1,210 k-points) on 16 vCPUs (Intel Xeon), summing to 3.6 min.", "BoltzTraP2, band interpolation and Boltzmann transport, 5 runs (10 atoms, 9 bands): from 4 s (36 irreducible k-points) to 15 s (1,210 irreducible k-points) on 4 vCPUs (AMD EPYC), summing to 39 s.", "Together these used 61 vCPU-minutes."]}}